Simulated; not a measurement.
{"formula": "HoCo4B", "space_group": "P6/mmm", "property": "Bader charges", "method": {"name": "r²SCAN, with Bader's analysis of the density", "program": "our DFT code", "known_error": "In our tests on ten compounds of lanthanides with 4f in the core, our DFT code's charge on the lanthanide was 0.03 to 0.08 e higher than VASP's, and no other element's differed by more."}, "notes": ["Sites are numbered by element in the order of the structure's list, and are given only where an element's atoms differ by 0.05 e or more.", "A Bader charge is not an oxidation state: in a salt it's usually smaller, and in an alloy it also counts how the atoms share the space.", "Our own script averages the atoms' charges, and gives any maximum of the density on a bond between two like atoms of a non-metal or metalloid to those atoms.", "Electrons between the atoms, as in an electride, count as an atom's unless the density has a maximum there.", "The remaining notes are on the crystal's structure and ground state.", "Ho is calculated as trivalent, with its 4f electrons held in the core, so their moment and levels are left out. Its PAW file is pslibrary's, regenerated with an added f projector that was set by agreement with VASP.", "r²SCAN puts the magnetic metals Cr, Fe and Co too low in energy beside many of their compounds, so one that has been made can seem unstable, most of all where that element is among its competing phases.", "r²SCAN can give a metal moments that are too large, or that the real one lacks, and can choose the wrong order."], "caution": "The crystal's structure or ground state is in some doubt; see the notes after the results.", "values": {"mean_charges_e": {"Ho": 1.57, "Co": -0.27, "B": -0.5}, "charges_of_unlike_sites_e": {"Co1": -0.23, "Co2": -0.28}, "mean_basin_volumes_Å3": {"Ho": 14.6, "Co": 12.5, "B": 8.2}}, "structure": {"cell": {"a": 4.993, "c": 6.752}, "sites": [["Ho", "1a", 0, 0, 0], ["Ho", "1b", 0, 0, 0.5], ["Co", "2c", "1/3", "2/3", 0], ["Co", "6i", 0.5, 0, 0.2858], ["B", "2d", "1/3", "2/3", 0.5]], "relaxed_in": "r²SCAN", "starting_structure": "a calculated one from the Materials Project"}, "ground_state": {"method": "r²SCAN", "program": "our DFT code", "energy_above_hull_meV_per_atom": 47, "magnetic_order_without_4f_moments": "ferromagnetic", "kind_of_order_is_decided_in_this_method": false}, "notes_on_the_results": {"notes": ["The remaining notes are on the crystal's structure and ground state.", "The magnetic order is undecided, since no other order was obtained on this structure.", "A distortion to a lower symmetry strains the crystal by up to 1.3% and shifts atoms by up to 0.03 Å, which is averaged out in the structure that is given."]}, "run_times": {"this_property": ["Our DFT code, r²SCAN single point with Bader charges (12 atoms, 800 k-points, spin-polarised): 75 s on 16 vCPUs (AMD EPYC)."]}}